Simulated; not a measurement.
{"formula": "ZnUSbO6", "space_group": "P-31c", "property": "band gap", "method": {"name": "HSE06, without phonons or spin–orbit coupling", "program": "dft", "known_error": "We have no test on such magnets, and in our tests on four magnetic dioxides of actinides HSE06 missed the measured gap by 0.3 eV on average."}, "notes": ["Spin–orbit coupling, which is left out, splits a partly filled f shell, and may change this gap markedly.", "The remaining notes are on the crystal's structure and ground state.", "The ground state's moments on uranium are the spins alone, without the orbital moments that spin–orbit coupling brings. The real moments on uranium, and their order, may be quite different, or they may vanish.", "r²SCAN+U can choose the wrong magnetic order, or give one to a crystal that really has none."], "structure": {"cell": {"a": 5.191, "c": 9.507}, "sites": [["Zn", "2c", "1/3", "2/3", 0.25], ["U", "2b", 0, 0, 0], ["Sb", "2d", "2/3", "1/3", 0.25], ["O", "12i", 0.0168, 0.3495, 0.6331]], "relaxed_in": "r²SCAN+U (U = 1 eV on uranium)", "starting_structure": "a calculated one from the Alexandria database"}, "values": {"band_gap_eV": 3.58, "gap_type": "direct", "valence_top_at": "Γ", "conduction_bottom_at": "Γ", "least_direct_gap_eV": 3.58, "band_gap_with_spin_orbit_eV": null, "sizes_of_the_largest_moments_within_atomic_spheres_μB": {"U": 0.91}}, "ground_state": {"method": "r²SCAN+U", "program": "dft", "energy_above_hull_meV_per_atom": 13, "band_gap_eV": 2.29, "band_gap_with_spin_orbit_eV": 2.12, "magnetic_order": "antiferromagnetic"}, "notes_on_the_results": {"notes": ["HSE06 with spin–orbit coupling isn't set up here for magnets. The change that the coupling makes in r²SCAN+U would leave a gap of 3.41 eV, but what it does to this partly filled shell there needn't hold in HSE06."]}, "run_times": {"this_property": ["HSE06 single point with band energies, 2 runs (18 atoms, 48 k-points, bands at 2 k-points, spin-polarised): 2.2 to 2.3 min each on 16 vCPUs (Intel Xeon).", "PBEsol+U single point, 2 runs (18 atoms, 12 k-points, spin-polarised): 8 to 11 s each on 4 vCPUs (Intel Xeon).", "PBEsol+U search for the lowest filling of the orbitals (18 atoms, 12 k-points, spin-polarised, light settings): 58 s on 4 vCPUs (Intel Xeon).", "Together these used 77 vCPU-minutes."]}}